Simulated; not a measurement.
{"formula": "Ba2Cu3O5", "space_group": "Cmmm", "property": "refractive index and optical absorption", "method": {"name": "r²SCAN by independent particles, moved to HSE06's gap, without excitons, local fields, phonons or spin–orbit coupling", "program": "dft", "known_error": "We have no test on magnets, and in our tests on 54 other crystals with direct gaps over 1.2 eV, it missed the refractive index measured below the gap by 3% on average."}, "notes": ["The onsets share the error of HSE06's gap. In our tests on nine magnetic oxides of copper, HSE06's gap was always wider than the measured one, by 1.4 eV on average.", "The remaining notes are on the crystal's structure and ground state.", "r²SCAN can choose the wrong magnetic order, or give one to a crystal that really has none."], "caution": "Some of these results are doubtful; see the notes after them.", "structure": {"cell": {"a": 3.975, "b": 19.5, "c": 3.856}, "sites": [["Ba", "4i", 0, 0.1032, 0], ["Cu", "2c", 0.5, 0, 0.5], ["Cu", "4j", 0, 0.3017, 0.5], ["O", "2d", 0, 0, 0.5], ["O", "4j", 0, 0.2054, 0.5], ["O", "4j", 0, 0.3999, 0.5]], "relaxed_in": "r²SCAN", "starting_structure": "a calculated one from the Alexandria database"}, "values": {"refractive_index_at_long_wavelengths": 2.39, "electronic_permittivity": 5.7, "refractive_index_at_589_nm": 2.65, "refractive_index_at_589_nm_by_polarisation": {"along a": 3.22, "along b": 2.63, "along c": 1.94}, "birefringence_at_long_wavelengths": 0.891, "birefringence_at_589_nm": 1.279, "abbe_number": null, "onset_of_direct_absorption_at_1_per_μm_eV": 2.97, "onset_above_band_gap_eV": 0.59, "onset_of_direct_absorption_at_10_per_μm_eV": 2.99, "direct_absorption_at_589_nm_per_μm": 0, "efficiency_of_an_ideal_solar_cell_0.5_μm_thick_by_direct_absorption_percent": 3.8}, "ground_state": {"method": "r²SCAN", "program": "dft", "energy_above_hull_meV_per_atom": 29, "magnetic_order": "antiferromagnetic"}, "notes_on_the_results": {"notes": ["Every transition is moved up by 2.10 eV, which makes the least direct gap 2.97 eV, as in HSE06. The band gap in HSE06 is 2.38 eV, and without phonons nothing is absorbed between the two.", "The transition across r²SCAN's least direct gap is weak: its Kane energy 2|p|²/m is 0.30 eV, as a mean over polarisations (0.00 along a, 0.89 along b and 0.00 along c). The first transition at that point whose mean Kane energy is 1 eV or more lies 0.43 eV higher. But absorption is strong just above that gap, so the transition across the least direct gap doesn't describe the edge.", "Some polarisation reaches 1 per μm at 2.97 eV, and at 3.35 eV all of them do, a spread of 0.38 eV. By axis, it is first reached at 3.00 eV along a, 2.97 eV along b and 3.35 eV along c.", "Up to 10 eV, the mean ε₂, smoothed, has peaks of 17 at 3.5 eV and 2.8 at 6.7 eV.", "The mean index rises by 0.3032 from 656 to 486 nm, for an Abbe number of 5.4, which doesn't count, since with phonons the crystal would absorb some of that light across its indirect gap.", "Sunlight (AM1.5G) offers 7.8 mA/cm² above the band gap of 2.38 eV, of which a film 500 nm thick on a mirror, with no reflection at its front, absorbs 2.0 by direct transitions. With only the radiative loss of a perfect absorber with that gap, a film's efficiency would be 3.8%. With so indirect a gap a real film also absorbs with a phonon's help, as silicon does, and could be far more efficient. That is as uncertain as the absorption near the edge.", "The shift exceeds the gap that it corrects, so the strength of the absorption near the edge is uncertain. Where that absorption is strong, the index is uncertain too, even at long wavelengths. In a magnet one shift for all transitions is crude, and those within an ion's own shell, which colour many such crystals, are missing. Its magnetic order, with its orbitals, has less symmetry than the given structure, and so adds to any difference between polarisations. Domains, or warmth, would average that part out.", "The order of its spins splits polarisations that the given structure makes alike, so the spread of the onsets is unsure, and the birefringence may owe something to that order.", "The remaining notes are on the crystal's structure and ground state.", "Learned potentials relaxed some other structures of this formula and put them higher, and DFT didn't calculate them, so one may still be lower.", "Without a U, the gap in r²SCAN of a compound with moments on an open d shell can be several times too narrow."]}, "run_times": {"this_property": ["HSE06 single point with band energies (20 atoms, 30 k-points, bands at 6 k-points, spin-polarised): 59 s on 16 vCPUs (AMD EPYC).", "r²SCAN single point with independent-particle optics, 2 runs (20 atoms, 120 k-points, spin-polarised): 52 s (1 k-point for the optics, 47 empty bands) and 29 min (83 empty bands) on 16 vCPUs (AMD EPYC).", "Together these used 8.2 vCPU-hours."]}}